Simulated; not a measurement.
{"formula": "Ca3Pd4Zn4", "space_group": "Immm", "property": "plasma frequency and Fermi velocity", "method": {"name": "r²SCAN", "program": "The DFT code and BoltzTraP2 26.3.1", "known_error": "In our tests on 28 metals, its plasma frequencies missed the measured ones by 13% in the median and were mostly too high, most of all in the magnets Fe and FeSn, at 1.7 and 2.6 times the measured."}, "notes": ["BoltzTraP2 interpolated the bands from 1149 irreducible k-points. The sums over the Fermi surface are at 300 K, without spin–orbit coupling. The plasma frequency is Drude's, unscreened. All electrons are taken to have one mean free path λ, which isn't calculated. Correlations that make electrons heavier are left out."], "values": {"plasma_frequency_eV": 4.53, "rms_fermi_velocity_1e5_m_per_s": 6.52, "resistivity_times_mean_free_path_1e-16_ohm_m2": 16.9, "lowest_plasma_frequency_eV": 3.92, "highest_plasma_frequency_eV": 4.95, "resistivity_times_mean_free_path_along_best_axis_1e-16_ohm_m2": 14.0, "resistivity_times_mean_free_path_along_worst_axis_1e-16_ohm_m2": 21.5}, "structure": {"cell": {"a": 3.95, "b": 4.222, "c": 26.457}, "sites": [["Ca", "2a", 0, 0, 0], ["Ca", "4j", 0.5, 0, 0.3534], ["Pd", "4i", 0, 0, 0.4496], ["Pd", "4j", 0.5, 0, 0.1921], ["Zn", "4i", 0, 0, 0.2519], ["Zn", "4j", 0.5, 0, 0.098]], "relaxed_in": "r²SCAN", "starting_structure": "a calculated one from the Alexandria database"}, "ground_state": {"method": "r²SCAN", "program": "dft", "energy_above_hull_meV_per_atom": 74, "magnetic_order": "none"}, "notes_on_the_results": {"notes": ["The plasma frequency is 4.95 eV along b, 4.67 along c and 3.92 along a, with a root mean square of 4.53. On their own k-mesh, these sums have 0.37 states per eV and atom at the Fermi level.", "The resistivity times λ is 14.0 × 10⁻¹⁶ Ω m² along b, 16.8 along c and 21.5 along a, with a harmonic mean of 16.9."]}, "run_times": {"this_property": ["r²SCAN single point with band energies, 7 runs (11 atoms, 200 k-points): from 10 s (bands at 86 k-points) to 32 s (bands at 1,149 k-points) on 16 vCPUs, summing to 2.5 min.", "BoltzTraP2, band interpolation and Boltzmann transport, 4 runs (11 atoms, 8 bands): from 9 s (86 irreducible k-points) to 14 s (1,149 irreducible k-points) on 4 vCPUs (Intel Xeon), summing to 46 s.", "Together these used 43 vCPU-minutes."]}}